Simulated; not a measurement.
{"series": "Core levels of the products of the adsorption of BCl3 on the hydroxylated (100) faces of Si and Ge", "what_changes": "the share of Ge", "about": "These values are gathered from the members' own records, and the series may have further members that aren't given here. A pair of members is compared in the methods that have both. The methods disagree on it if two put it in opposite orders, each by more than any stated margin, and it's otherwise too close to tell if one is within that margin. Signs are counted likewise. A percentage is null where the mean size is within the margin. Agreement between methods doesn't show that they're right.", "quantities": [{"quantity": "B 1s binding energy from the clean face's vacuum level, in eV", "methods_and_checks": ["Plane-wave PAW DFT in VASP 6.6.1, as the difference of total energies with and without a core hole, corrected on a surface for the hole's periodic images. Each functional takes the same structure, which r²SCAN+rVV10 in our DFT code relaxed, mostly from a learned potential's proposal. Each element's binding energies are tied to one measured line, so the functionals' agreement on their size shows little, and it's their changes between members that test them. The runs have a frozen core, and on our test molecules r²SCAN's 2p shifts of Al, Si, P and S were on average 6 to 7% larger than all-electron PySCF's, by up to 0.6 eV, and some metals' were off by as large a share or more. A small shift whose initial- and final-state parts nearly cancel can be off by a larger one. A member with unlike atoms of an element gives the sort that its note names. Unless the quantity names an element, that atom can be of another element from one member to the next, as the one that binds comes first. Outside metals each face has its own zero, its vacuum level, so a change of binding energy between faces includes that of their potentials, and spectra wouldn't show it as it stands. Members can differ in their site and coverage, and their own records have the known errors."], "members": [{"member": "Si(100)-(2×1), with one OH and one H on each dimer, and every OH on the same side of the row", "note": "1s of B in BCl2, bonded to 2 Cl, and to O of the surface; its sort is unchecked against measurements", "r²SCAN": 197.49, "HSE06": 197.47, "PBEsol": 197.46}, {"member": "Ge(100)-(2×1), with one OH and one H on each dimer, and every OH on the same side of the row", "note": "1s of B in BCl2, bonded to 2 Cl, and to O of the surface; its own record has a doubt; its sort is unchecked against measurements. Its energy was slow to settle, probably as electrons drifted into a level that the hole pulls down, so every functional's value may include some or all of that transfer.", "r²SCAN": 197.47, "HSE06": 197.45, "PBEsol": 197.43}], "agreement": {"margin": 0.1, "all methods": {"on_each_member's_sign": {"agree": 2, "disagree": 0}, "on_each_pair's_order": {"agree": 0, "disagree": 0, "too_close_to_tell": 1}}, "HSE06 against r²SCAN": {"on_each_member's_sign": {"agree": 2, "disagree": 0}, "on_each_pair's_order": {"agree": 0, "disagree": 0, "too_close_to_tell": 1}, "mean_difference": -0.02, "mean_absolute_difference_as_percent_of_the_mean_size": 0.0, "mean_absolute_difference_in_changes_between_members_as_percent_of_their_mean_size": null}, "PBEsol against r²SCAN": {"on_each_member's_sign": {"agree": 2, "disagree": 0}, "on_each_pair's_order": {"agree": 0, "disagree": 0, "too_close_to_tell": 1}, "mean_difference": -0.035, "mean_absolute_difference_as_percent_of_the_mean_size": 0.0, "mean_absolute_difference_in_changes_between_members_as_percent_of_their_mean_size": null}}}, {"quantity": "shift from free BCl3's B bonded to 3 Cl, in eV", "methods_and_checks": ["Plane-wave PAW DFT in VASP 6.6.1, as the difference of total energies with and without a core hole, corrected on a surface for the hole's periodic images. Each functional takes the same structure, which r²SCAN+rVV10 in our DFT code relaxed, mostly from a learned potential's proposal. Each element's binding energies are tied to one measured line, so the functionals' agreement on their size shows little, and it's their changes between members that test them. The runs have a frozen core, and on our test molecules r²SCAN's 2p shifts of Al, Si, P and S were on average 6 to 7% larger than all-electron PySCF's, by up to 0.6 eV, and some metals' were off by as large a share or more. A small shift whose initial- and final-state parts nearly cancel can be off by a larger one. A member with unlike atoms of an element gives the sort that its note names. Unless the quantity names an element, that atom can be of another element from one member to the next, as the one that binds comes first. Outside metals each face has its own zero, its vacuum level, so a change of binding energy between faces includes that of their potentials, and spectra wouldn't show it as it stands. Members can differ in their site and coverage, and their own records have the known errors."], "members": [{"member": "Si(100)-(2×1), with one OH and one H on each dimer, and every OH on the same side of the row", "note": "1s of B in BCl2, bonded to 2 Cl, and to O of the surface; counted from free BCl3's B bonded to 3 Cl; its sort is unchecked against measurements", "r²SCAN": -2.49, "HSE06": -2.51, "PBEsol": -2.52}, {"member": "Ge(100)-(2×1), with one OH and one H on each dimer, and every OH on the same side of the row", "note": "1s of B in BCl2, bonded to 2 Cl, and to O of the surface; counted from free BCl3's B bonded to 3 Cl; its own record has a doubt; its sort is unchecked against measurements. Its energy was slow to settle, probably as electrons drifted into a level that the hole pulls down, so every functional's value may include some or all of that transfer.", "r²SCAN": -2.52, "HSE06": -2.53, "PBEsol": -2.55}], "agreement": {"margin": 0.1, "all methods": {"on_each_member's_sign": {"agree": 2, "disagree": 0}, "on_each_pair's_order": {"agree": 0, "disagree": 0, "too_close_to_tell": 1}}, "HSE06 against r²SCAN": {"on_each_member's_sign": {"agree": 2, "disagree": 0}, "on_each_pair's_order": {"agree": 0, "disagree": 0, "too_close_to_tell": 1}, "mean_difference": -0.015, "mean_absolute_difference_as_percent_of_the_mean_size": 0.6, "mean_absolute_difference_in_changes_between_members_as_percent_of_their_mean_size": null}, "PBEsol against r²SCAN": {"on_each_member's_sign": {"agree": 2, "disagree": 0}, "on_each_pair's_order": {"agree": 0, "disagree": 0, "too_close_to_tell": 1}, "mean_difference": -0.03, "mean_absolute_difference_as_percent_of_the_mean_size": 1.2, "mean_absolute_difference_in_changes_between_members_as_percent_of_their_mean_size": null}}}, {"quantity": "Cl 2p3/2 binding energy from the clean face's vacuum level, in eV", "methods_and_checks": ["Plane-wave PAW DFT in VASP 6.6.1, as the difference of total energies with and without a core hole, corrected on a surface for the hole's periodic images. Each functional takes the same structure, which r²SCAN+rVV10 in our DFT code relaxed, mostly from a learned potential's proposal. Each element's binding energies are tied to one measured line, so the functionals' agreement on their size shows little, and it's their changes between members that test them. The runs have a frozen core, and on our test molecules r²SCAN's 2p shifts of Al, Si, P and S were on average 6 to 7% larger than all-electron PySCF's, by up to 0.6 eV, and some metals' were off by as large a share or more. A small shift whose initial- and final-state parts nearly cancel can be off by a larger one. A member with unlike atoms of an element gives the sort that its note names. Unless the quantity names an element, that atom can be of another element from one member to the next, as the one that binds comes first. Outside metals each face has its own zero, its vacuum level, so a change of binding energy between faces includes that of their potentials, and spectra wouldn't show it as it stands. Members can differ in their site and coverage, and their own records have the known errors."], "members": [{"member": "Si(100)-(2×1), with one OH and one H on each dimer, and every OH on the same side of the row", "note": "2p3/2 of Cl, bonded to Si of the surface; its sort is unchecked against measurements", "r²SCAN": 203.62, "HSE06": 203.61, "PBEsol": 203.56}, {"member": "Ge(100)-(2×1), with one OH and one H on each dimer, and every OH on the same side of the row", "note": "2p3/2 of Cl, bonded to Ge of the surface; its sort is unchecked against measurements", "r²SCAN": 203.28, "HSE06": 203.29, "PBEsol": 203.25}], "agreement": {"margin": 0.1, "all methods": {"on_each_member's_sign": {"agree": 2, "disagree": 0}, "on_each_pair's_order": {"agree": 1, "disagree": 0}}, "HSE06 against r²SCAN": {"on_each_member's_sign": {"agree": 2, "disagree": 0}, "on_each_pair's_order": {"agree": 1, "disagree": 0}, "mean_difference": 0.0, "mean_absolute_difference_as_percent_of_the_mean_size": 0.0, "mean_absolute_difference_in_changes_between_members_as_percent_of_their_mean_size": 5.9}, "PBEsol against r²SCAN": {"on_each_member's_sign": {"agree": 2, "disagree": 0}, "on_each_pair's_order": {"agree": 1, "disagree": 0}, "mean_difference": -0.045, "mean_absolute_difference_as_percent_of_the_mean_size": 0.0, "mean_absolute_difference_in_changes_between_members_as_percent_of_their_mean_size": 8.8}}}, {"quantity": "shift from free BCl3's Cl bonded to B, in eV", "methods_and_checks": ["Plane-wave PAW DFT in VASP 6.6.1, as the difference of total energies with and without a core hole, corrected on a surface for the hole's periodic images. Each functional takes the same structure, which r²SCAN+rVV10 in our DFT code relaxed, mostly from a learned potential's proposal. Each element's binding energies are tied to one measured line, so the functionals' agreement on their size shows little, and it's their changes between members that test them. The runs have a frozen core, and on our test molecules r²SCAN's 2p shifts of Al, Si, P and S were on average 6 to 7% larger than all-electron PySCF's, by up to 0.6 eV, and some metals' were off by as large a share or more. A small shift whose initial- and final-state parts nearly cancel can be off by a larger one. A member with unlike atoms of an element gives the sort that its note names. Unless the quantity names an element, that atom can be of another element from one member to the next, as the one that binds comes first. Outside metals each face has its own zero, its vacuum level, so a change of binding energy between faces includes that of their potentials, and spectra wouldn't show it as it stands. Members can differ in their site and coverage, and their own records have the known errors."], "members": [{"member": "Si(100)-(2×1), with one OH and one H on each dimer, and every OH on the same side of the row", "note": "2p3/2 of Cl, bonded to Si of the surface; counted from free BCl3's Cl bonded to B; its sort is unchecked against measurements", "r²SCAN": -3.26, "HSE06": -3.28, "PBEsol": -3.3}, {"member": "Ge(100)-(2×1), with one OH and one H on each dimer, and every OH on the same side of the row", "note": "2p3/2 of Cl, bonded to Ge of the surface; counted from free BCl3's Cl bonded to B; its sort is unchecked against measurements", "r²SCAN": -3.59, "HSE06": -3.6, "PBEsol": -3.62}], "agreement": {"margin": 0.1, "all methods": {"on_each_member's_sign": {"agree": 2, "disagree": 0}, "on_each_pair's_order": {"agree": 1, "disagree": 0}}, "HSE06 against r²SCAN": {"on_each_member's_sign": {"agree": 2, "disagree": 0}, "on_each_pair's_order": {"agree": 1, "disagree": 0}, "mean_difference": -0.015, "mean_absolute_difference_as_percent_of_the_mean_size": 0.4, "mean_absolute_difference_in_changes_between_members_as_percent_of_their_mean_size": 3.0}, "PBEsol against r²SCAN": {"on_each_member's_sign": {"agree": 2, "disagree": 0}, "on_each_pair's_order": {"agree": 1, "disagree": 0}, "mean_difference": -0.035, "mean_absolute_difference_as_percent_of_the_mean_size": 1.0, "mean_absolute_difference_in_changes_between_members_as_percent_of_their_mean_size": 3.0}}}, {"quantity": "shift from the substrate's own line, of a surface atom that the species has changed, in eV", "methods_and_checks": ["Plane-wave PAW DFT in VASP 6.6.1, as the difference of total energies with and without a core hole, corrected on a surface for the hole's periodic images. Each functional takes the same structure, which r²SCAN+rVV10 in our DFT code relaxed, mostly from a learned potential's proposal. Each element's binding energies are tied to one measured line, so the functionals' agreement on their size shows little, and it's their changes between members that test them. The runs have a frozen core, and on our test molecules r²SCAN's 2p shifts of Al, Si, P and S were on average 6 to 7% larger than all-electron PySCF's, by up to 0.6 eV, and some metals' were off by as large a share or more. A small shift whose initial- and final-state parts nearly cancel can be off by a larger one. A member with unlike atoms of an element gives the sort that its note names. Unless the quantity names an element, that atom can be of another element from one member to the next, as the one that binds comes first. Outside metals each face has its own zero, its vacuum level, so a change of binding energy between faces includes that of their potentials, and spectra wouldn't show it as it stands. Members can differ in their site and coverage, and their own records have the known errors."], "members": [{"member": "Si(100)-(2×1), with one OH and one H on each dimer, and every OH on the same side of the row", "note": "2p3/2 of surface Si bonded to 3 Si, and to Cl of the species; its sort is unchecked against measurements", "r²SCAN": 1.07, "HSE06": 1.08, "PBEsol": 0.97}, {"member": "Ge(100)-(2×1), with one OH and one H on each dimer, and every OH on the same side of the row", "note": "3d5/2 of surface Ge bonded to 3 Ge, and to Cl of the species; its sort is unchecked against measurements", "r²SCAN": 0.61, "HSE06": 0.62, "PBEsol": 0.54}], "agreement": {"margin": 0.1, "all methods": {"on_each_member's_sign": {"agree": 2, "disagree": 0}, "on_each_pair's_order": {"agree": 1, "disagree": 0}}, "HSE06 against r²SCAN": {"on_each_member's_sign": {"agree": 2, "disagree": 0}, "on_each_pair's_order": {"agree": 1, "disagree": 0}, "mean_difference": 0.01, "mean_absolute_difference_as_percent_of_the_mean_size": 1.2, "mean_absolute_difference_in_changes_between_members_as_percent_of_their_mean_size": 0.0}, "PBEsol against r²SCAN": {"on_each_member's_sign": {"agree": 2, "disagree": 0}, "on_each_pair's_order": {"agree": 1, "disagree": 0}, "mean_difference": -0.085, "mean_absolute_difference_as_percent_of_the_mean_size": 10.1, "mean_absolute_difference_in_changes_between_members_as_percent_of_their_mean_size": 6.5}}}]}